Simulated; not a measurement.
{"formula": "Rb2TlSb2", "space_group": "C2/m", "property": "optical response and colour of a metal", "method": {"name": "r²SCAN+rVV10", "program": "dft", "known_error": "In our tests on 21 metals, its reflectance near 633 nm missed the measured one by 4 percentage points in the median, but by 19 to 28 in copper, TiN and AuAl₂, and in an earlier test by 38 in VN."}, "notes": ["The spectrum is that of independent particles, without local fields or spin–orbit coupling. The free electrons' damping isn't calculated, but taken as 0.1 eV. The transitions between bands are smeared by 0.1 eV, and their lifetimes, which would smooth peaks and dips, are left out.", "A reflectance is a flat surface's at normal incidence, and the colour is that of its mirror reflection in daylight. They and ε are means over polarisations. The film is free-standing and has that mean ε, and the sunlight is AM1.5G. The sphere is far smaller than the wavelength, and a value for a range is a mean over photon energy. The dip is the lowest clear local minimum from 390 to 750 nm, and its place is only rough.", "The lowest plasmon is taken as the first energy at which ε₁ rises through zero with an ε₂ under 2, or under 5 if that zero is sharp. The strongest peak of energy loss can lie far higher. Over 8 eV ε₁ often grazes zero, so the plasmon can be many eV wide, and another zero could have counted. Its energy hasn't been tested against measurement."], "values": {"unscreened_plasma_energy_of_free_electrons_eV": 1.95, "least_unscreened_plasma_energy_over_polarisations_eV": 1.34, "polarisation_of_plasmon_and_onset": "in the direction in which the crystal conducts best", "lowest_plasmon_eV": 10.41, "interband_onset_eV": null, "reflectance_percent": {"450 nm": 33, "550 nm": 31, "633 nm": 29, "650 nm": 29}, "permittivity_at_633_nm": {"ε1": 6.4, "ε2": 5.8}, "dip_in_reflectance": {"wavelength_nm": 630, "reflectance_percent": 29}, "interband_ε2": {"0.5 eV": 8.4, "0.75 eV": 6.7, "1 eV": 6.2, "1.25 eV": 8.6, "1.5 eV": 7.4, "2 eV": 5.8, "3 eV": 11, "5 eV": 5.1}, "colour_CIELAB": {"L*": 62, "a*": 0, "b*": -4, "C*": 4}, "sunlight_absorbed_by_an_opaque_piece_percent": 67, "daylight_through_a_10_nm_film_percent": 49, "width_of_hyperbolic_range_eV": 0.0, "absorption_of_a_small_sphere_in_water_um2_per_um3": {"400 to 700 nm": 13, "700 to 1350 nm": 6.9}, "mean_interband_ε2_from_800_to_2500_nm": 7.3}, "structure": {"cell": {"a": 12.433, "b": 5.805, "c": 12.275, "beta": 120.4}, "sites": [["Rb", "4i", 0.0061, 0, 0.1861], ["Rb", "4i", 0.1822, 0, 0.6005], ["Tl", "4i", 0.2753, 0, 0.1399], ["Sb", "4i", 0.3697, 0, 0.9469], ["Sb", "4i", 0.4825, 0, 0.6059]], "relaxed_in": "r²SCAN+rVV10", "starting_structure": "a calculated one from the Alexandria database"}, "ground_state": {"method": "r²SCAN+rVV10", "program": "dft", "energy_above_hull_meV_per_atom": 44, "magnetic_order": "none"}, "notes_on_the_results": {"notes": ["The free electrons' plasma energy is 1.95 eV (2.4 along b, 1.9 nearly perpendicular to the bc plane and 1.3 at 10° from c). The plasmon is given for light polarised in the direction in which the crystal conducts best. That polarisation's ε₁ first rises through zero at 0.82 eV, but with an ε₂ of 7.1 that is too damped to count as a plasmon. The lowest zero that is sharp, or has little loss, is the plasmon at 10.41 eV.", "Up to 8 eV, the mean ε₂ of the transitions between bands has local peaks of 9.0 at 1.3 eV and 11 at 3.0 eV. For light polarised in the direction in which the crystal conducts best, the ε₂ of the transitions between bands is already over 1 at 0.3 eV, the lowest energy that is looked at, so no onset is given. A clear window, in which it stays under 1 just above the plasmon, is looked for only where the plasmon lies under 5 eV.", "At 633 nm, depending on the polarisation, the reflectance runs from 26 to 32%, a contrast of 5 points by the unrounded values.", "The absorption of a small sphere of it in water has no strong, clear peak between 0.5 and 5 eV, but rises to 106 μm² per μm³ by 5 eV. The sphere's plasmon needs ε₁ near −3.5 and a small ε₂.", "From 3.26 eV to 4.79 eV, ε₁ is negative for one polarisation and positive for another, and that is the widest of several such stretches. But to count as hyperbolic it has to be larger in size than ε₂ in both, and no such range is 0.05 eV wide. Within that stretch it comes nearest at 4.33 eV, where ε is −3.5 + 9.2i perpendicular to the bc plane and 3.2 + 8.1i along b."]}, "run_times": {"this_property": ["r²SCAN+rVV10 single point with independent-particle optics (10 atoms, 160 k-points, 80-point k-mesh for the optics, 163 bands, k·p interpolation between the k-points): 66 s on 16 vCPUs (Intel Xeon)."]}}